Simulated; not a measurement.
{"formula": "CaPdSeO6", "space_group": "P312", "property": "refractive index and optical absorption", "method": {"name": "r²SCAN by independent particles, moved to HSE06's gap, without excitons, local fields, phonons or spin–orbit coupling", "program": "dft", "known_error": "In our tests on 54 crystals with direct gaps over 1.2 eV, it missed the refractive index measured below the gap by 3% on average, while Abbe numbers were about a quarter too high, and absorption near the edge was often only half the measured."}, "notes": ["If this gap lies between the filled and the empty d levels of Pd, excitations within that shell can absorb light far below it.", "The onsets share the error of HSE06's gap. We have no test on such crystals, and in our tests on nine compounds of Pd, Pt or Ir without moments, none an oxide, fluoride or chloride, HSE06 missed the measured gap by 0.3 eV on average, either way.", "Coordinates of k are in the reciprocal axes of the conventional cell.", "The remaining notes are on the crystal's structure and ground state.", "In our tests on compounds of Rh, Ir, Pd, Pt or Au with oxygen or a halogen, the gap in r²SCAN was typically 30 to 50% narrower than HSE06's, which may itself be too wide."], "structure": {"cell": {"a": 4.998, "c": 5.026}, "sites": [["Ca", "1a", 0, 0, 0], ["Pd", "1d", "1/3", "2/3", 0.5], ["Se", "1f", "2/3", "1/3", 0.5], ["O", "6l", 0.3812, 0.0272, 0.7058]], "relaxed_in": "r²SCAN", "starting_structure": "a calculated one from the Alexandria database"}, "values": {"refractive_index_at_long_wavelengths": 2.2, "electronic_permittivity": 4.83, "refractive_index_at_589_nm": 2.3, "refractive_index_at_589_nm_by_polarisation": {"across c": 2.41, "along c": 2.07}, "birefringence_at_long_wavelengths": 0.278, "birefringence_at_589_nm": 0.339, "abbe_number": 15, "onset_of_direct_absorption_at_1_per_μm_eV": 3.62, "onset_above_band_gap_eV": 0.18, "onset_of_direct_absorption_at_10_per_μm_eV": 3.77, "direct_absorption_at_589_nm_per_μm": 0, "efficiency_of_an_ideal_solar_cell_0.5_μm_thick_by_direct_absorption_percent": 0.9}, "ground_state": {"method": "r²SCAN", "program": "dft", "energy_above_hull_meV_per_atom": 60, "magnetic_order": "none"}, "notes_on_the_results": {"notes": ["Every transition is moved up by 1.34 eV, which makes the least direct gap 3.52 eV, as in HSE06. The band gap in HSE06 is 3.45 eV, and without phonons nothing is absorbed between the two.", "The transition across r²SCAN's least direct gap, at a point near k = (0.67, −0.33, 0.04), is weak: its Kane energy 2|p|²/m is 0.01 eV, as a mean over polarisations (0.00 across c and 0.04 along c). The first transition at that point whose mean Kane energy is 1 eV or more lies 2.37 eV higher.", "Some polarisation reaches 1 per μm at 3.56 eV, and at 3.65 eV all of them do, a spread of 0.10 eV. By axis, it is first reached at 3.65 eV across c and 3.56 eV along c.", "Up to 11 eV, the mean ε₂, smoothed by 0.1 eV, has 5 peaks, of which the lowest in energy and the most prominent are 4.6 at 4.1 eV, 6.9 at 5.1 eV, 5.2 at 6.2 eV and 2.5 at 8.0 eV."]}, "run_times": {"this_property": ["HSE06 single point with band energies (9 atoms, 96 k-points, bands at 3 k-points): 24 s on 16 vCPUs (AMD EPYC).", "r²SCAN single point with independent-particle optics, 2 runs (9 atoms, 6×6×6 k-mesh): 16 s (1 k-point for the optics, 23 empty bands) and 7.8 min (36 empty bands, k·p interpolation between the k-points) on 4 vCPUs (AMD EPYC).", "Together these used 39 vCPU-minutes."]}}